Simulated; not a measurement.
{"formula": "Mn3Sn", "space_group": "P6_3/mmc", "property": "relaxed structure and ground state", "method": {"name": "AM05", "program": "VASP 6.6.1", "in_general": "The crystal is relaxed with density functional theory in VASP, a plane-wave PAW code, using AM05, a GGA functional, with spin. DFT starts from a learned potential's guess (PET-MAD or PET-OMat) where that lies near the starting structure, and from the starting structure too where the guess goes far. A few collinear magnetic orders are tried wherever a moment survives, and the relaxation keeps the starting symmetry unless such an order lowers it. All this is at 0 K, for perfectly ordered crystals, without zero-point energy, spin–orbit coupling, a Hubbard U or long-range dispersion forces. VASP gives the energies, forces and stresses, and our own optimiser moves the atoms and the cell, with the stress corrected for the finite cutoff.", "caveats": ["Real crystals have a little extra Mn on the Sn sites. This is the ideal Mn₃Sn."]}, "values": {"volume_Å3_per_atom": 13.21, "density_g_per_cm3": 8.91, "formation_energy_eV_per_atom": 0.095, "band_gap_eV": 0.0, "magnetic_order": "antiferromagnetic", "net_spin_moment_μB_per_formula_unit": 0.0, "largest_atomic_spin_moment_μB": 1.81}, "structure": {"cell": {"a": 5.35, "c": 4.265}, "sites": [["Mn", "6h", 0.8462, 0.6924, 0.25], ["Sn", "2c", "1/3", "2/3", 0.25]], "relaxed_in": "AM05", "starting_structure": "a measured one from the Crystallography Open Database", "before_relaxation": {"space_group": "P6_3/mmc", "cell": {"a": 5.67, "c": 4.53}, "sites": [["Mn", "6h", 0.833, 0.666, 0.25], ["Sn", "2c", "1/3", "2/3", 0.25]]}}, "measured": ["Measured at an unlisted temperature: a = 5.670 Å and c = 4.530 Å (Transactions of the Metallurgical Society of AIME 242, 1661, 1968; COD 1522909). The relaxed volume is 16.2% smaller. In the measured cell, the relaxed fractional coordinates put every atom within 0.13 Å of its measured place. One Mn atom's nearest neighbours in the measured crystal include Mn at 2.84 Å, and in the relaxed one those two lie 2.47 Å apart."], "notes_on_the_results": {"notes": ["Relaxed Mn₃Sn: space group P6_3/mmc, 8 atoms in the primitive cell, 13.21 Å³ per atom, 8.91 g/cm³", "Neighbours: Mn has 8 Mn (2 at 2.47, 4 at 2.56 and 2 at 2.88 Å) and 4 Sn (2 at 2.68 and 2 at 2.70 Å) [anticuboctahedron]. Sn has 12 Mn (6 at 2.68 and 6 at 2.70 Å) [anticuboctahedron]. The shortest Sn–Sn distance is 3.75 Å.", "DFT ends in this structure both from the starting structure and from a learned potential's guess.", "Formation energy: 0.095 eV per atom, from fcc Mn (space group Fm-3m, not its usual form) and grey Sn (space group Fd-3m).", "Magnetism: antiferromagnetic, with no net moment. Spins are parallel out to 2.47 Å, and opposed in all of the Mn–Mn pairs at 2.56 Å and in none at 2.88 Å. The spins form alternating (001) layers, 2.1 Å apart. The moments within atomic spheres, whose radii are about 0.4 of each atom's shortest bond and so grow with it, are Mn ±1.81 μB.", "This is the lowest state found from 19 collinear starts. On the structure relaxed from parallel spins, rougher runs with fewer k-points give the states these energies in meV per Mn, by the share of Mn–Mn pairs that are opposed: this order (none at 2.44 Å, all at 2.54 Å and none at 2.92 Å), −38; none at 2.44 Å, all at 2.54 Å and 2/3 at 2.92 Å, −26; none at 2.44 Å, half at 2.54 Å and none at 2.92 Å, −12.1; 1/3 at 2.44 Å, 1/3 at 2.54 Å and 1/3 at 2.92 Å, −7.3; parallel, 0. With each relaxed and with the full k-points, this state lies 40 meV per Mn below parallel spins. The list leaves out further states, from −4.6 up.", "Band gap (AM05): none, so it is a metal. The density of states at the Fermi level, averaged over about 0.1 eV, is 0.67 per eV per atom."]}, "run_times": {"this_calculation": ["VASP, AM05 single point, 17 runs (8 atoms): from 35 s (80 k-points, spin-polarised, light settings) to 3.0 min (288 k-points, spin-polarised, light settings) on 16 vCPUs, summing to 29 min.", "VASP, AM05 single point, 8 runs (16 atoms, spin-polarised): from 2.8 min (126 k-points, light settings) to 8.4 min (320 k-points) on 32 vCPUs, summing to 43 min.", "The learned potential PET-OMat, finite-difference Hessian to precondition DFT's relaxation, 8 runs: from 7 s (8 atoms) to 13 s (16 atoms) on 4 vCPUs (Intel Xeon), summing to 85 s.", "VASP, AM05 relaxation, 5 runs (8 atoms, spin-polarised): from 99 s (80 k-points, 3 steps) to 25 min (80 k-points, 7 steps) on 16 vCPUs, summing to 49 min.", "VASP, AM05 relaxation, 3 runs (16 atoms, spin-polarised): from 11 min (144 k-points, 5 steps) to 20 min (108 k-points, 6 steps) on 32 vCPUs (Intel Xeon), summing to 49 min.", "VASP, AM05 single point with band energies (8 atoms, 640 k-points, bands at 116 k-points, spin-polarised): 4.8 min on 16 vCPUs (Intel Xeon).", "Together these used 71 vCPU-hours."]}}